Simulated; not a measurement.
{"formula": "MoCrCo", "space_group": "Imma", "property": "magnetic ground state among collinear orders", "method": {"name": "r²SCAN", "program": "dft", "known_error": "On metals of V to Ni other than oxides and halides in our tests, it told rightly whether a magnet has a net moment or is an antiferromagnet in 82 of 96, made strong magnets' net moments 14% too large on average, and gave moments to 13 of 22 that have no magnetic order. Its competing phases and elements may have used any of our builds. Put on one zero, their energies agreed within 0.13 meV per atom in nine of ten, but about one magnetic run in fifty ended in another state."}, "notes": ["The moments are spins alone, and a site's is that within a sphere whose radius is about 0.4 of its atom's shortest bond.", "r²SCAN puts the magnetic metals Cr, Fe and Co too low in energy beside many of their compounds, so one that has been made can seem unstable, most of all where that element is among its competing phases.", "Plain r²SCAN's moments in the antiferromagnetic metals that we tested were about right where the measured ones are large, but 1 to 2 μB too high where those are about 2 μB or less. Plain r²SCAN also gives moments, small or large, to many metals that have no magnetic order."], "caution": "Some of these results are doubtful; see the notes after them.", "structure": {"cell": {"a": 4.615, "b": 4.839, "c": 6.707}, "sites": [["Mo", "4e", 0, 0.25, 0.6253], ["Cr", "4c", 0.25, 0.25, 0.25], ["Co", "4a", 0, 0, 0]], "relaxed_in": "r²SCAN", "starting_structure": "a calculated one from the Alexandria database"}, "values": {"magnetic_order": "antiferromagnetic", "kind_of_order_is_decided_in_this_method": true, "net_moment_μB_per_formula_unit": 0.0, "site_moments_μB": {"Cr": [0.71, -0.71], "Co": [1.35, -1.35]}, "list_of_orders": [{"order": "the ground state's order (spins opposed in all of the Cr–Cr pairs at 2.30 Å, all of the Co–Co pairs at 2.41 Å and all at 4.07 Å)", "energy_meV_per_magnetic_atom": -36}, {"order": "spins opposed in all of the Co–Co pairs at 2.41 Å and all at 4.07 Å (no moment on Cr)", "energy_meV_per_magnetic_atom": -36}, {"order": "spins opposed in all of the Cr–Cr pairs at 2.30 Å, all of the Co–Co pairs at 2.41 Å and none at 4.07 Å (0.9 μB on Cr)", "energy_meV_per_magnetic_atom": -9.6}, {"order": "parallel spins (0.3 μB on Cr)", "energy_meV_per_magnetic_atom": 0}]}, "ground_state": {"method": "r²SCAN", "program": "dft", "energy_above_hull_meV_per_atom": 171}, "notes_on_the_results": {"notes": ["By their coarse meshes of k-points, the list's energies can be several meV off.", "Spins are opposed in all of the Cr–Cr pairs at 2.31 Å and in half of the Co–Cr pairs at 2.37 Å. The spins form alternating (110) layers, 1.7 Å apart.", "This is the lowest state found from 18 collinear starts. The list's distances and energies, per Cr or Co atom, are from rougher runs with fewer k-points, on the structure relaxed from parallel spins. With the two compared states relaxed and with the full k-points, this state lies 38 meV per Cr or Co atom below parallel spins. The list leaves out further states, from −5.9 up.", "In its magnetic order, a distortion strains the crystal by up to 0.3%, which is averaged out in the structure that is given."]}}